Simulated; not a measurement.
{"formula": "C28H16Cu2FeN12", "space_group": "P-1", "property": "relaxed structure and formation energy", "method": {"name": "r²SCAN+rVV10", "program": "dft", "known_error": "On molecular and organic crystals with hydrogen in our tests, none with a Hubbard U, it put 14 formation energies 0.1 eV per atom below their measured enthalpies, and made volumes 5% too small, on average. Its competing phases and elements may have used one too. Put on one zero, their energies agreed within 0.13 meV per atom in nine of ten, but about one magnetic run in fifty ended in another state."}, "notes": ["The hull is built from a list of measured and predicted phases of these elements, in the same method. Most of those were relaxed by a learned potential and then loosely by DFT, which in a few left the potential's cell as it was.", "In our tests the cohesive energies of 22 transition metals missed by 0.4 eV per atom on average, and a compound carries its elements' errors in proportion.", "The formation energy leaves out zero-point energy, which matters with so much hydrogen.", "An organic compound can lie far above the hull and still keep, since its bonds change only over high barriers.", "The groups are judged by their atoms' distances, and leave out bonds to metals.", "A label such as C1 counts that element's sites, in the structure's order.", "Our list of phases has no other structure of this formula, so none was compared.", "The gap in r²SCAN+rVV10 is typically 20 to 30% too narrow, by our tests."], "structure": {"cell": {"a": 6.69, "b": 7.605, "c": 13.37, "alpha": 75.41, "beta": 84.65, "gamma": 80.38}, "sites": [["Fe", "1a", 0, 0, 0], ["Cu", "2i", 0.4348, 0.398, 0.082], ["C", "2i", 0.0087, 0.8386, 0.2177], ["C", "2i", 0.0361, 0.6034, 0.7638], ["C", "2i", 0.0604, 0.2433, 0.6825], ["C", "2i", 0.0617, 0.7098, 0.6646], ["C", "2i", 0.0892, 0.6588, 0.3881], ["C", "2i", 0.1902, 0.5702, 0.8314], ["C", "2i", 0.2449, 0.7796, 0.6368], ["C", "2i", 0.2688, 0.242, 0.6592], ["C", "2i", 0.2742, 0.8943, 0.5364], ["C", "2i", 0.275, 0.2205, 0.0748], ["C", "2i", 0.3149, 0.651, 0.0364], ["C", "2i", 0.3172, 0.0879, 0.8375], ["C", "2i", 0.3939, 0.7401, 0.7091], ["C", "2i", 0.3969, 0.1599, 0.7389], ["N", "2i", 0.1166, 0.0879, 0.8591], ["N", "2i", 0.1721, 0.1294, 0.0511], ["N", "2i", 0.1988, 0.7872, 0.0223], ["N", "2i", 0.2175, 0.5731, 0.4399], ["N", "2i", 0.2918, 0.9892, 0.4547], ["N", "2i", 0.3662, 0.6381, 0.8052], ["H", "2i", 0.0557, 0.259, 0.3902], ["H", "2i", 0.1034, 0.4526, 0.2094], ["H", "2i", 0.1686, 0.8395, 0.1974], ["H", "2i", 0.1736, 0.4882, 0.9099], ["H", "2i", 0.3256, 0.3065, 0.5825], ["H", "2i", 0.4137, 0.0283, 0.9017], ["H", "2i", 0.4405, 0.8478, 0.2754], ["H", "2i", 0.4641, 0.2055, 0.3108]], "relaxed_in": "r²SCAN+rVV10", "before_relaxation": {"source": "a measured one from the Crystallography Open Database", "space_group": "P-1", "cell": {"a": 6.849, "b": 7.78, "c": 13.726, "alpha": 73.76, "beta": 84.77, "gamma": 80.68}, "sites": [["Fe", "1a", 0, 0, 0], ["Cu", "2i", 0.4316, 0.3957, 0.0827], ["C", "2i", 0.0028, 0.8366, 0.2178], ["C", "2i", 0.0446, 0.6069, 0.7676], ["C", "2i", 0.0647, 0.2449, 0.6849], ["C", "2i", 0.0667, 0.7139, 0.6701], ["C", "2i", 0.0814, 0.6648, 0.3884], ["C", "2i", 0.1957, 0.5758, 0.8324], ["C", "2i", 0.2429, 0.7863, 0.641], ["C", "2i", 0.2666, 0.2517, 0.6627], ["C", "2i", 0.2714, 0.9017, 0.5404], ["C", "2i", 0.2739, 0.2166, 0.0741], ["C", "2i", 0.3105, 0.6517, 0.0388], ["C", "2i", 0.3138, 0.0981, 0.8386], ["C", "2i", 0.3889, 0.7487, 0.7113], ["C", "2i", 0.3904, 0.1727, 0.7418], ["N", "2i", 0.1194, 0.0923, 0.859], ["N", "2i", 0.1731, 0.1289, 0.0519], ["N", "2i", 0.1996, 0.7829, 0.0256], ["N", "2i", 0.2049, 0.5899, 0.4424], ["N", "2i", 0.2894, 0.9956, 0.4603], ["N", "2i", 0.365, 0.6454, 0.8072], ["H", "2i", 0.0334, 0.2627, 0.3753], ["H", "2i", 0.0711, 0.4438, 0.2105], ["H", "2i", 0.1376, 0.8425, 0.205], ["H", "2i", 0.1791, 0.5017, 0.8978], ["H", "2i", 0.3152, 0.3068, 0.5979], ["H", "2i", 0.4001, 0.0505, 0.8912], ["H", "2i", 0.4734, 0.8306, 0.27], ["H", "2i", 0.4932, 0.2035, 0.3085]]}}, "values": {"formation_energy_eV_per_atom": 0.132, "energy_above_hull_meV_per_atom": 283, "cohesive_energy_eV_per_atom": 5.36, "band_gap_eV": 1.48, "gap_is_direct": false, "least_direct_gap_eV": 1.5, "density_g_per_cm3": 1.8, "volume_Å3_per_atom": 10.99, "magnetic_order": "none", "covalent_groups_of_non_metals_per_formula_unit": {"C6H4N2": 4, "CN": 4}, "dimensions_of_bonding": 2, "is_polar": false, "nearest_neighbours_Å": {"C–H": 1.08, "C–N": 1.16, "C–C": 1.38, "Cu–C": 1.88, "Fe–N": 1.89}, "neighbours": {"Fe": "6 N (2 at 1.89, 2 at 1.90 and 2 at 1.97 Å) [FeN₆ octahedron]", "Cu": "3 C (1 at 1.88, 1 at 1.92 and 1 at 2.25 Å), 1 N at 2.04 Å and 1 Cu at 2.52 Å [CuC₃N, with angles of 93 to 123°; 2 more C at 2.93 to 2.99 Å]", "C1, C6, C12 and C13": "1 H at 1.08 Å, 1 N at 1.34 to 1.35 Å and 1 C at 1.38 to 1.40 Å (N–C–C 122 to 123°)", "C2, C4, C8 and C14": "1 H at 1.08 Å and 2 C at 1.38 to 1.40 Å (C–C–C 117 to 120°)", "C3 and C7": "3 C at 1.39 to 1.42 Å", "C5 and C9": "1 N at 1.16 Å and 1 C at 1.42 Å (N–C–C 175 to 178°)", "C10": "1 N at 1.17 Å and 1 Cu at 1.88 Å (N–C–Cu 167°)", "C11": "1 N at 1.17 Å and 2 Cu at 1.92 and 2.25 Å", "N1": "2 C at 1.34 and 1.35 Å (118° apart) and 1 Fe at 1.97 Å", "N2 and N3": "1 C at 1.17 Å and 1 Fe at 1.89 to 1.90 Å (C–N–Fe 174 to 177°)", "N4 and N5": "1 C at 1.16 Å", "N6": "2 C at 1.34 and 1.35 Å (118° apart) and 1 Cu at 2.04 Å", "H1, H2, H3, H4, H5, H6, H7 and H8": "1 C at 1.08 Å"}, "lowest_mixture_of_other_formulas": [{"formula": "C", "share_of_atoms": 0.403}, {"formula": "C3H6N6", "space_group": "P2_1/c", "share_of_atoms": 0.36, "formation_energy_eV_per_atom": -0.23}, {"formula": "NH3", "space_group": "P2_13", "share_of_atoms": 0.17, "formation_energy_eV_per_atom": -0.365, "structure_is_from": "the Materials Project"}, {"formula": "FeN", "space_group": "F-43m", "share_of_atoms": 0.034, "formation_energy_eV_per_atom": -0.187, "structure_is_from": "the Materials Project"}, {"formula": "Cu", "share_of_atoms": 0.034}], "energy_above_that_mixture_meV_per_atom": 283}, "measured": ["Measured at 130 K: a = 6.849 Å, b = 7.780 Å, c = 13.726 Å, α = 73.76°, β = 84.77° and γ = 80.68° (Galet et al., Inorganic chemistry, 2006; COD 4350263). The relaxed volume is 6.4% smaller. In the measured cell, the relaxed fractional coordinates put every atom but H within 0.16 Å of its measured place, and every H within 0.26 Å. A measured place of H is often rough, above all where it was found with X-rays, which hardly see H and put it too near the atom that it is bonded to."], "notes_on_the_results": {"notes": ["DFT reaches this structure both by itself and after a learned potential has taken the relaxation's first steps. No distortion of lower symmetry was looked for, except any that an order of spins or orbitals brings, so the crystal may be unstable against one.", "Its volume ends 6% smaller than in the measured structure from which it began. The calculation leaves out thermal and zero-point expansion.", "The strongest bonds, judged by their lengths, form layers, and the shortest contact between those is N–H at 2.39 Å. Between atoms other than H it is C–N at 3.13 Å.", "The formation energy is relative to ferromagnetic bcc Fe, fcc Cu, graphite, N₂ molecules and H₂ molecules.", "No moments survive from a start with parallel spins.", "Holding a net 2 μB per Fe in place of 0 costs 1.6 eV with no atom moved, so that wasn't relaxed. Holding a net 4 μB per Fe in place of 0 costs 2.1 eV with no atom moved, so that wasn't relaxed.", "The band gap is indirect, from the zone-boundary point k = (0.5, 0, 0) to the zone-boundary point k = (0.5, 0.5, 0). The least direct gap lies at the zone-boundary point k = (0.5, 0, 0). Here k is in the reciprocal axes of the conventional cell."]}, "run_times": {"relaxation_and_ground_state": ["The learned potential PET-OMat, first guess at the structure, which DFT may not use (59 atoms): 52 s on 4 vCPUs (AMD EPYC).", "r²SCAN+rVV10 single point, 26 runs: from 13 s (59 atoms, 24 k-points, light settings) to 99 s (118 atoms, 32 k-points, spin-polarised, light settings) on 16 vCPUs (AMD EPYC), summing to 21 min.", "r²SCAN+rVV10 relaxation, 14 runs: from 17 s (59 atoms, 32 k-points, 2 steps) to 3.4 min (118 atoms, 16 k-points, spin-polarised, 13 steps) on 16 vCPUs (AMD EPYC), summing to 20 min.", "r²SCAN+rVV10 single point with band energies, 3 runs (59 atoms, 18 k-points): from 16 s (bands at 15 k-points) to 38 s (bands at 88 k-points) on 16 vCPUs (AMD EPYC), summing to 91 s.", "Together these used 11 vCPU-hours."]}}